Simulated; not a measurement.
{"material": "amorphous SiO₂/largely crystalline HfO₂ with an oxide layer of Tl, at 3.6×10¹⁴ cations/cm²", "family": "thinner and thicker dipole layers between amorphous silica and largely crystalline hafnia", "design": {"dopant": "Tl", "codopant": null, "share": 50, "cations": 4}, "added_cations_1e14_per_cm2": {"Tl": 3.63}, "method": "Learned potentials made this structure. NEP89 quenched the two films, and PET-MAD relaxed them, and then, with every mass set to 25 u, melted the middle of the stack at 5000 K, held it at 3200 K for 4.5 ps, cooled it to 1400 K in 9 ps and then to 100 K, and relaxed it. r²SCAN at 500 eV (PAW, Γ point, dipole correction) then relaxed it for up to 12 steps, towards 0.12 eV/Å. Atoms tagged 0 stayed where the potentials put them, and those tagged 2 moved as one body. The undoped stacks' and crystalline oxides' values were calculated beforehand in the DFT code, with the same PAW files. A threshold shift is the vacuum step of a blank, which is the same stack with a layer of HfO₂, less this stack's. The blank's layer has as many cations as this one. What HSE06 adds to the blank is taken from a blank with eight. No cell was tested for whether bonds still join the silica to the hafnia.", "check_against_measurements": "At this dose the method failed its check. With La, Al and Y, mean shifts from the blank were 0.165 V off, where predicting no shift gives 0.166, though the three came out in the measured order. From the stack with no layer, which wasn't the check's zero, they were 0.05 V off. The measured values were interpolated or scaled from other doses, and the other elements and quantities are unchecked at this one. No measured shift was compared for Tl.", "limits": "There is no silicon channel, gate metal or fixed charge, and the layer was put at the interface by hand. The potentials have no explicit long-range electrostatics. PET-MAD's energies favour large dipoles more than r²SCAN's do, so it probably exaggerates differences between layers. The slab's free faces can set its gap. The melt's height is fixed by an assumed volume for each oxide, which the added thickness mostly repeats.", "note": "This is one small glass. Its step scatters from glass to glass by 0.6 to 1.2 V, depending on the layer, so only the mean of many is a prediction. A state's shares are as the DFT code divides it among the atoms, and another division would give other shares.", "zero_of_the_shifts": "The blank only adds HfO₂ to HfO₂, which should shift nothing, yet its vacuum step lies 0.21 ± 0.05 V from that of the stack with no layer, for an unknown cause. So the zero of these shifts is unsure by about that much, and those from the blank were mostly more negative than the measured ones.", "threshold_shift_of_all_cells_V": {"mean": -0.675, "standard_error": 0.078, "cells": 127, "mean_from_the_stack_with_no_layer": -0.463}, "r2SCAN": {"vacuum_step_hafnia_less_silica_eV": -0.606, "slab_gap_eV": 3.981, "highest_filled_state_shares": {"O": 0.65, "Si": 0.02, "Hf": 0.02, "Tl": 0.3}, "lowest_empty_state_shares": {"O": 0.55, "Si": 0.27, "Hf": 0.03, "Tl": 0.15}, "threshold_shift_V": -1.061, "largest_force_left_eV_per_angstrom": 0.056, "dopants": {"Tl": {"effective_coordination_number": 3.67, "oxygen_bond_angstrom": 2.686, "share_of_its_oxygens_on_Si": 0.72, "share_of_its_oxygens_on_Hf": 0.44}}, "Si_O_Si_bridges": 45, "oxygens_on_one_Si": 6, "O_O_bonds": 0}, "structure_from_the_learned_potentials": {"cell_angstrom": [10.5, 10.5, 28.0], "elements": "O O O Si O O Si O O Si Si Si O O Si Si O Si O Si O Si Si Si O O Si O Si O O O Si Si O O Si O O Si O O Si O O O O O O O O O O Si O Si Si O O Si O O O O O O O O Si O O O O O O O Hf Hf Hf Hf Hf Hf O Hf O Hf O O O O Hf O Hf O O O Hf O O Hf O O O O O O Hf Hf O O O O Hf Hf O O O O O O O O O O Hf O O O O O Hf Hf Hf Hf O Hf O Hf O O O O O Hf Tl Tl Tl O Tl O", "tags": "100100001000001110111101111100100010100001000010111100110001100001110101211222212111111212221122221122111111212121212111212221212211222212121221111111", "positions_angstrom": [[4.322, 9.798, 12.002], [1.394, 6.51, 7.51], [8.62, 4.161, 5.253], [0.341, 7.425, 11.257], [8.257, 10.079, 8.792], [5.277, 7.773, 5.724], [3.845, 8.242, 6.292], [9.301, 0.424, 6.691], [5.061, 8.394, 10.169], [4.896, 7.31, 9.003], [1.675, 0.043, 8.878], [8.517, 4.153, 8.381], [9.757, 8.275, 7.424], [2.667, 0.768, 7.841], [7.505, 0.596, 9.812], [7.469, 4.143, 11.39], [5.857, 3.635, 11.459], [6.628, 7.547, 6.578], [4.036, 6.057, 9.669], [3.154, 0.388, 11.777], [4.059, 2.48, 9.948], [5.244, 8.318, 11.879], [4.367, 3.67, 6.295], [6.657, 8.204, 14.716], [7.591, 0.217, 11.291], [9.547, 6.786, 12.006], [7.972, 7.008, 12.439], [0.393, 8.951, 11.851], [2.022, 5.938, 6.128], [6.277, 7.185, 8.145], [1.675, 8.438, 13.986], [3.202, 4.806, 6.161], [3.911, 0.792, 6.831], [8.727, 9.536, 7.342], [6.638, 1.921, 9.462], [3.847, 7.892, 7.896], [0.868, 9.649, 13.29], [3.892, 2.138, 5.873], [4.679, 3.568, 7.885], [0.535, 7.675, 8.231], [0.061, 2.708, 6.421], [7.414, 5.47, 12.341], [7.195, 4.681, 5.923], [7.486, 8.92, 6.51], [1.434, 8.998, 8.474], [0.747, 5.16, 5.411], [0.885, 8.933, 16.695], [3.81, 9.864, 6.05], [10.479, 7.269, 9.683], [8.4, 3.046, 12.055], [5.482, 8.38, 13.598], [1.934, 0.304, 12.855], [7.202, 4.192, 7.461], [10.064, 4.243, 6.072], [6.9, 7.889, 11.614], [3.308, 6.048, 11.151], [5.148, 2.332, 8.813], [7.341, 6.294, 5.862], [0.371, 0.977, 8.677], [4.295, 3.164, 11.393], [2.389, 0.227, 10.334], [2.702, 7.331, 5.538], [9.688, 4.899, 7.524], [8.979, 2.593, 8.497], [5.714, 4.137, 5.445], [1.76, 6.574, 11.356], [3.343, 4.467, 11.639], [8.021, 4.59, 9.873], [9.943, 1.676, 7.546], [4.255, 6.944, 12.098], [5.21, 1.019, 7.827], [3.819, 1.865, 12.263], [10.085, 0.628, 22.747], [10.156, 6.824, 18.899], [8.51, 1.358, 16.995], [1.336, 3.021, 20.731], [3.088, 4.438, 21.213], [1.336, 1.775, 22.319], [8.341, 7.02, 22.322], [10.01, 5.383, 17.399], [6.588, 4.439, 21.212], [8.157, 2.879, 18.409], [4.449, 6.627, 17.78], [1.398, 7.215, 15.506], [1.362, 4.088, 17.082], [1.198, 8.29, 18.655], [10.425, 5.977, 15.505], [8.347, 8.269, 20.74], [8.22, 4.221, 16.994], [1.337, 5.548, 20.932], [10.088, 9.684, 21.225], [1.339, 8.27, 20.739], [1.482, 2.712, 18.518], [8.572, 9.291, 17.101], [10.091, 8.316, 22.702], [3.087, 8.318, 22.695], [8.337, 1.773, 22.317], [3.085, 3.071, 22.688], [6.366, 1.72, 18.25], [8.465, 8.018, 18.668], [10.086, 3.069, 22.693], [4.836, 0.3, 20.929], [10.105, 9.442, 19.144], [7.987, 7.591, 13.955], [6.617, 7.061, 18.877], [4.924, 4.171, 16.974], [4.912, 8.364, 18.617], [6.525, 5.752, 17.377], [4.839, 5.552, 20.924], [1.716, 6.673, 17.525], [6.584, 3.069, 22.683], [3.115, 4.277, 19.087], [3.085, 9.686, 21.221], [6.891, 10.472, 17.214], [3.092, 5.875, 22.741], [6.609, 4.223, 19.053], [8.339, 0.296, 20.933], [10.009, 3.834, 18.944], [0.629, 1.277, 17.49], [3.03, 9.086, 19.091], [3.086, 0.63, 22.744], [2.922, 5.966, 15.294], [1.335, 0.298, 20.934], [4.834, 3.026, 20.729], [6.586, 9.687, 21.221], [6.756, 9.533, 19.062], [6.588, 5.876, 22.74], [5.022, 9.685, 17.173], [8.343, 3.021, 20.731], [8.339, 5.549, 20.929], [10.079, 0.009, 16.433], [4.8, 2.931, 18.616], [4.835, 1.776, 22.313], [4.84, 7.022, 22.319], [10.088, 5.874, 22.745], [10.088, 4.436, 21.217], [6.857, 9.714, 15.285], [1.339, 7.021, 22.323], [8.38, 6.606, 17.211], [6.59, 8.318, 22.693], [3.248, 1.805, 18.302], [4.838, 8.274, 20.737], [6.584, 0.629, 22.741], [3.138, 5.229, 17.16], [10.195, 3.688, 13.61], [5.048, 5.278, 14.094], [6.954, 1.349, 13.273], [6.192, 7.034, 15.773], [3.928, 10.254, 15.019], [10.365, 10.342, 14.393]]}, "structure_after_r2SCAN": {"cell_angstrom": [10.5, 10.5, 28.0], "elements": "O O O Si O O Si O O Si Si Si O O Si Si O Si O Si O Si Si Si O O Si O Si O O O Si Si O O Si O O Si O O Si O O O O O O O O O O Si O Si Si O O Si O O O O O O O O Si O O O O O O O Hf Hf Hf Hf Hf Hf O Hf O Hf O O O O Hf O Hf O O O Hf O O Hf O O O O O O Hf Hf O O O O Hf Hf O O O O O O O O O O Hf O O O O O Hf Hf Hf Hf O Hf O Hf O O O O O Hf Tl Tl Tl O Tl O", "tags": "100100001000001110111101111100100010100001000010111100110001100001110101211222212111111212221122221122111111212121212111212221212211222212121221111111", "positions_angstrom": [[4.436, 9.677, 12.058], [1.394, 6.51, 7.51], [8.62, 4.161, 5.253], [0.398, 7.239, 11.235], [8.257, 10.079, 8.792], [5.277, 7.773, 5.724], [3.845, 8.242, 6.292], [9.301, 0.424, 6.691], [5.096, 8.34, 10.194], [4.896, 7.31, 9.003], [1.675, 0.043, 8.878], [8.517, 4.153, 8.381], [9.757, 8.275, 7.424], [2.667, 0.768, 7.841], [7.489, 0.576, 9.819], [7.499, 4.022, 11.36], [5.909, 3.466, 11.455], [6.628, 7.547, 6.578], [4.075, 6.01, 9.634], [3.224, 0.218, 11.805], [4.056, 2.418, 9.944], [5.319, 8.188, 11.91], [4.367, 3.67, 6.295], [6.807, 7.915, 14.708], [7.544, 0.167, 11.289], [9.596, 6.543, 11.915], [8.036, 6.851, 12.372], [0.475, 8.713, 11.915], [2.022, 5.938, 6.128], [6.277, 7.185, 8.145], [1.876, 8.034, 13.951], [3.202, 4.806, 6.161], [3.911, 0.792, 6.831], [8.727, 9.536, 7.342], [6.648, 1.91, 9.441], [3.847, 7.892, 7.896], [1.062, 9.294, 13.355], [3.892, 2.138, 5.873], [4.679, 3.568, 7.885], [0.535, 7.675, 8.231], [0.061, 2.708, 6.421], [7.404, 5.349, 12.296], [7.195, 4.681, 5.923], [7.486, 8.92, 6.51], [1.434, 8.998, 8.474], [0.747, 5.16, 5.411], [1.216, 8.395, 16.668], [3.81, 9.864, 6.05], [10.507, 7.217, 9.667], [8.506, 2.965, 11.968], [5.59, 8.129, 13.633], [2.063, 0.004, 12.92], [7.202, 4.192, 7.461], [10.064, 4.243, 6.072], [6.974, 7.785, 11.589], [3.379, 5.931, 11.126], [5.148, 2.332, 8.813], [7.341, 6.294, 5.862], [0.371, 0.977, 8.677], [4.336, 3.027, 11.411], [2.415, 0.145, 10.353], [2.702, 7.331, 5.538], [9.688, 4.899, 7.524], [8.979, 2.593, 8.497], [5.714, 4.137, 5.445], [1.8, 6.375, 11.292], [3.421, 4.358, 11.63], [8.016, 4.568, 9.865], [9.943, 1.676, 7.546], [4.307, 6.826, 12.079], [5.21, 1.019, 7.827], [3.834, 1.728, 12.258], [10.405, 0.002, 22.691], [10.471, 6.236, 18.784], [8.834, 0.773, 17.095], [1.655, 2.395, 20.675], [3.408, 3.812, 21.156], [1.655, 1.15, 22.263], [8.661, 6.394, 22.266], [10.295, 4.794, 17.297], [6.907, 3.813, 21.155], [8.474, 2.33, 18.391], [4.766, 6.038, 17.694], [1.704, 6.733, 15.444], [1.655, 3.534, 17.01], [1.516, 7.702, 18.602], [10.737, 5.492, 15.429], [8.667, 7.644, 20.683], [8.567, 3.613, 16.924], [1.657, 4.923, 20.876], [10.408, 9.058, 21.169], [1.659, 7.644, 20.682], [1.806, 2.171, 18.471], [8.807, 8.696, 17.03], [10.411, 7.691, 22.645], [3.407, 7.693, 22.639], [8.656, 1.147, 22.261], [3.405, 2.445, 22.631], [6.657, 1.175, 18.234], [8.762, 7.419, 18.597], [10.406, 2.443, 22.636], [5.156, -0.326, 20.872], [10.404, 8.854, 19.057], [8.136, 7.389, 13.888], [6.918, 6.466, 18.819], [5.238, 3.624, 16.872], [5.212, 7.767, 18.566], [6.798, 5.217, 17.294], [5.158, 4.927, 20.868], [2.08, 6.14, 17.447], [6.904, 2.444, 22.627], [3.431, 3.717, 19.016], [3.405, 9.061, 21.165], [7.167, 9.94, 17.232], [3.412, 5.25, 22.684], [6.918, 3.673, 18.984], [8.659, -0.329, 20.876], [10.33, 3.286, 18.905], [0.947, 0.707, 17.541], [3.346, 8.487, 19.047], [3.406, 0.004, 22.687], [3.187, 5.443, 15.21], [1.654, -0.328, 20.878], [5.154, 2.4, 20.672], [6.906, 9.062, 21.164], [7.052, 8.924, 19.028], [6.908, 5.25, 22.683], [5.299, 9.117, 17.156], [8.662, 2.395, 20.674], [8.659, 4.924, 20.872], [10.358, -0.557, 16.522], [5.11, 2.403, 18.54], [5.155, 1.15, 22.257], [5.16, 6.397, 22.262], [10.407, 5.248, 22.688], [10.408, 3.81, 21.16], [7.055, 9.428, 15.264], [1.658, 6.395, 22.267], [8.659, 6.013, 17.132], [6.909, 7.692, 22.636], [3.576, 1.282, 18.146], [5.158, 7.649, 20.68], [6.904, 0.004, 22.685], [3.428, 4.664, 17.057], [10.576, 3.79, 13.06], [5.292, 4.982, 14.048], [7.301, 1.203, 13.413], [6.462, 6.689, 15.749], [4.057, 10.055, 15.252], [10.576, 9.911, 14.497]]}, "run_times": ["melt and quench of 2 cells with the learned potential PET-MAD, 64 runs (150 atoms): 1,851 to 4,333 s each on 4 vCPUs (AMD EPYC, Intel Xeon).", "r²SCAN relaxation, 127 runs (150 atoms): 107 to 1,980 s each on 16 vCPUs (AMD EPYC, Intel Xeon).", "HSE06 single point, 4 runs (150 atoms): 478 to 861 s each on 16 vCPUs (AMD EPYC, Intel Xeon)."]}